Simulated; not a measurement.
{"formula": "Rb2KCrH6", "space_group": "Fm-3m", "property": "magnetocrystalline anisotropy and orbital moments", "method": {"name": "r²SCAN with spin–orbit coupling, in the projected form, by second variation", "program": "dft", "known_error": "On insulators with first-row d³ or high-spin d⁵ ions in our tests, it missed the measured anisotropy by up to 0.35 meV per magnetic atom. On eight of those in the DFT code, second variation missed by up to 0.13 meV, which was half of that crystal's measured value, and gave the wrong sign for one with a tiny anisotropy. r²SCAN has no unique form for spins that can tilt. On 60 random magnets with small cells, in the DFT code but with older PAW data and coarser k-meshes, the spin–orbit part in its multicollinear form, which we trust less, differed from the projected form's by a median of 21%, and had the other sign for 6. In the projected form, second variation came within 10% of self-consistent runs for 56 of the 58 of those that had both."}, "notes": ["In the calculated order, spins are opposed in half of the Cr–Cr pairs at 6.12 Å and in all at 8.66 Å. The real crystal's pattern can be another.", "The anisotropy is for 0 K, and includes the dipolar energy. We haven't tested the orbital moments against measurements.", "The remaining notes are on the crystal's structure and ground state.", "r²SCAN can choose the wrong magnetic order, or give one to a crystal that really has none."], "caution": "Some of these results are doubtful; see the notes after them.", "values": {"anisotropy_constant_MJ_per_m3": -0.017, "anisotropy_energy_meV_per_magnetic_atom": -0.017, "easy_plane_at_right_angles_to": "[1 1 −1]", "direction_is_clear_of_the_known_error": false, "orbital_moments_μB": {"spins along [1 1 −1]": {"Cr": -0.016}, "spins along [1 −1 0]": {"Cr": -0.016}}}, "structure": {"cell": {"a": 8.662}, "sites": [["Rb", "8c", 0.25, 0.25, 0.25], ["K", "4a", 0, 0, 0], ["Cr", "4b", 0.5, 0.5, 0.5], ["H", "24e", 0.2981, 0, 0]], "relaxed_in": "r²SCAN", "starting_structure": "a calculated one from the Alexandria database"}, "ground_state": {"method": "r²SCAN", "program": "dft", "energy_above_hull_meV_per_atom": 0, "magnetic_order": "antiferromagnetic"}, "notes_on_the_results": {"notes": ["Spin–orbit coupling is added to the collinear state by second variation. In r²SCAN the spin moments within atomic spheres are Cr ±2.15 μB. Without spin–orbit coupling, and on a rough k-mesh, the gap is about 3.4 eV.", "The spins come out lying in the plane at right angles to [1 1 −1]. Along [1 1 −1] they cost 0.0170 meV per magnetic atom more, so K = −0.0168 MJ/m³. K is less than semilocal functionals usually miss by in an insulator, so which direction is easier isn't settled. The order has less symmetry than the crystal, and this is for the domain whose spins are reversed by the shortest step along [110] and kept by that along [011].", "In meV per magnetic atom, the energy along [1 −1 0] less that along [1 1 −1] is made of −0.0004 from spin–orbit coupling in second variation and −0.0166 from the dipolar fields between the atoms (without a sample's shape). Half the change in each element's spin–orbit energy is Rb −0.0006, K +0.0000, Cr +0.0002, H +0.0000. That splits what two elements cause together equally between them, and would add up to the first part if second order were exact.", "Orbital moments are means over a site's atoms, projected on orthogonalised (Löwdin) atomic orbitals, in second variation, and positive where parallel to the atom's spin.", "The dipolar part is summed over the spin density of the run without spin–orbit coupling. It leaves out each atom's field on itself, taking an atom to be all the points that lie nearest to it.", "In its projected form, r²SCAN sees the spin density only along the direction that is being tested, so a tilt of the spins away from that direction has no exchange field.", "The finest k-mesh has 256 points, with a smearing of 0.05 eV. The directions are compared by their free energies at that smearing. The PAW data and the cutoff, of 561 eV, are the defaults of the DFT code.", "The remaining notes are on the crystal's structure and ground state.", "Without a U, the gap in r²SCAN of a compound with moments on an open d shell can be several times too narrow."]}, "run_times": {"this_property": ["r²SCAN single point (20 atoms, 32 k-points, spin-polarised): 14 s on 4 vCPUs (Intel Xeon).", "NumPy and SciPy, dipolar sum over the spin density: 14 s on 4 vCPUs (Intel Xeon).", "r²SCAN single point with force-theorem magnetic anisotropy, continued from the converged state, 2 runs (20 atoms, 32 k-points, spin-polarised): 38 s and 94 s (256-point k-mesh for the non-self-consistent bands) on 4 vCPUs (Intel Xeon).", "Together these used 11 vCPU-minutes."]}}